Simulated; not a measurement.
{"material": "AlN with Be on 8.33% of the cation sites and O on 8.33% of the anion sites, stress-free", "series": ["AlN with 4 X on cation sites and 4 O on anion sites, in a cell of 48 formula units, stress-free: the element X changes", "AlN with n Be on cation sites and n O on anion sites, in a cell of 48 formula units, stress-free: the number n changes", "Wurtzites with 4 Be on cation sites and 4 O on anion sites, in a cell of 48 formula units, stress-free: the host changes"], "method": "Plane-wave PAW DFT in our DFT code, with static nuclei, in a neutral periodic cell of 48 formula units, Al44Be4N44O4. Structures were searched with the learned potential PET-MAD, which also proposed the steps, and relaxed on r²SCAN+rVV10's forces at the k-point (¼, ¼, ¼). Values in r²SCAN, PBEsol and LDA are each relaxed again in that functional, on its own lattice, and HSE06's are single points on the r²SCAN+rVV10 structures. Energies, gaps and charges are taken on four k-points that include Γ, after a search for lower electronic states, which also tries spin in the main method, and in the others if the gap is narrow. A gap is between the last filled and the first empty level there, a defect's included. The smooth cutoff is centred at 570 eV, or 510 eV in HSE06. The cell's size and c/a are free, and it keeps its hexagonal shape. The cations are in one fixed quasi-random arrangement. Coordinations are Hoppe's effective ones, with their weighted bond lengths. The dopants' and vacancies' sites aren't searched again in the reversed state, so it can differ in energy. Uniform reversal is a climbing elastic band on which the columns of atoms along c are held in step. The atoms are otherwise free. A barrier is its top over the starting state. That top wasn't tested for a second unstable direction, so a lower way may lie beside it. The polarisation is half the charge that a reversal moves along c, by Berry phases. Those phases, and the images' and the reversed state's energies, are at (¼, ¼, ¼). The steepest slope is the field along c at which the band's own path would run downhill throughout. Nothing is relaxed in a field, so it only estimates the intrinsic coercive field. Real films switch by nuclei and moving walls, at lower fields. The free path holds no atoms, and its barrier depends on the cell's size. It was searched with PET-MAD, on which its way between the saddles rests. The other methods have only the saddle that is highest in the main one.", "known_errors": ["The checks against measurements give mean differences, for r²SCAN+rVV10 unless another method is named. Our marks were set beforehand. A value's is in brackets, and changes between compositions or stresses have to be within 50% of their size, with 80% going the right way.", "The polarisation, against the remanent one of AlScN, AlBN, AlYN, AlGdN, GaScN and ZnMgO films: 7% off on 15 values (mark 10%); the changes are 37% off; 6 of 6 go the right way. This met our marks.", "The steepest slope of a uniform reversal's energy against its polarisation, in stress-free cells, against alloy films' coercive fields: 4.0 times as large on 9 values (mark 50%). This missed our marks. In clamped AlScN it's 6 times. Films switch by nuclei and moving walls.", "That slope's relative changes, against those of coercive fields: the changes are 39% off; 12 of 14 go the right way. This met our marks.", "Barriers have no measured values. Other dopants weren't checked, nor the effects of vacancies.", "VASP's r²SCAN+rVV10 differs by 1% on 6 barriers (of 228 meV per formula unit on average).", "In undoped crystals, on 24 barriers (of 409 meV per formula unit on average), the differences from the RPA are 3% for r²SCAN+rVV10, 4% for r²SCAN, 8% for PBEsol, 4% for LDA and 2% for HSE06.", "The free path is searched twice, the second time harder, and the lower sound one is kept. ", "Our DFT code warns that the Berry phases' mesh is coarse, but 2×2×4 k-points changed 7 polarisations by 0.2% at most.", "Another quasi-random arrangement of the dopants changed 12 uniform barriers by 4% on average, and 19 meV per formula unit at most."], "starting_state": {"r²SCAN+rVV10": {"a_A": 3.09, "c_A": 4.928, "c_over_a": 1.595, "mean_u": 0.3795, "least_and_most_buckling_of_a_column_A": [0.57, 0.69], "volume_per_cation_site_A3": 20.38, "by_element": {"Al": {"coordination": 4.0, "bond_A": 1.88, "bader_charge_e": 2.5}, "Be": {"coordination": 3.0, "bond_A": 1.708, "bader_charge_e": 1.74}, "N": {"coordination": 3.9, "bond_A": 1.867, "bader_charge_e": -2.5}, "O": {"coordination": 3.0, "bond_A": 1.829, "bader_charge_e": -1.76}}}, "gap_eV": {"r²SCAN+rVV10": 4.8, "HSE06": 5.56}}, "uniform_reversal": {"by the layered hexagonal structure": {"motion": "Each buckled layer flattens, and buckles the other way.", "barrier_meV_per_formula_unit": {"r²SCAN+rVV10": 220.6, "r²SCAN": 230.4, "PBEsol": 187.8, "LDA": 185.5, "HSE06": 220.1}, "polarisation_uC_per_cm2": {"r²SCAN+rVV10": 133.8, "r²SCAN": 133.6, "PBEsol": 132.7, "LDA": 134.8}, "steepest_slope_as_a_field_there_and_back_MV_per_cm": {"r²SCAN+rVV10": [30.6, 30.2], "r²SCAN": [31.7, 30.8], "PBEsol": [26.4, 25.8], "LDA": [26.7, 26.1]}, "reversed_state's_energy_meV_per_formula_unit": {"r²SCAN+rVV10": -0.7, "r²SCAN": -0.7, "PBEsol": -0.7, "LDA": -0.8}, "r²SCAN+rVV10": {"anions'_mean_travel_against_the_cations_A": 1.187, "effective_charge_of_an_anion_over_that_travel_e": -2.87, "images": {"charge_switched_uC_per_cm2": [0.0, 7.4, 17.2, 29.9, 45.8, 64.2, 82.2, 97.8, 110.9, 158.5, 181.6, 202.8, 221.8, 237.8, 250.6, 260.2, 267.7], "energy_meV_per_formula_unit": [0.0, 13.5, 49.4, 98.4, 148.7, 188.5, 210.5, 219.1, 220.8, 219.1, 209.9, 185.4, 145.3, 96.1, 48.1, 12.7, -0.7], "largest_force_left_eV_per_A": 0.06}}, "top": {"r²SCAN+rVV10": {"a_A": 3.249, "c_A": 4.183, "c_over_a": 1.287, "mean_u": 0.4804, "least_and_most_buckling_of_a_column_A": [0.08, 0.1], "volume_per_cation_site_A3": 19.12, "by_element": {"Al": {"coordination": 4.5, "bond_A": 1.925, "bader_charge_e": 2.53}, "Be": {"coordination": 3.3, "bond_A": 1.78, "bader_charge_e": 1.75}, "N": {"coordination": 4.4, "bond_A": 1.914, "bader_charge_e": -2.53}, "O": {"coordination": 3.9, "bond_A": 1.919, "bader_charge_e": -1.78}}}, "gap_eV": {"r²SCAN+rVV10": 3.95, "HSE06": 4.7}}}}, "lowest_free_path_found": {"search": "PET-MAD relaxed 10 paths, towards 1 reversed state. The one that was kept, by its r²SCAN+rVV10 top, began as the route by the layered hexagonal structure, taken by single columns. It has 22 high summits in PET-MAD, of which r²SCAN+rVV10 refined 1.", "barrier_meV_per_formula_unit": {"r²SCAN+rVV10": 82.7, "r²SCAN": 79.3, "PBEsol": 80.3, "LDA": 83.3, "HSE06": 79.7}, "r²SCAN+rVV10": {"barrier_eV_per_cell": 3.97, "barrier_over_the_lowest_uniform_one": 0.37, "columns_at_the_top": {"under a fifth of the way": 7, "on their way": 1, "over four fifths of the way": 16}}, "top": {"r²SCAN+rVV10": {"a_A": 3.101, "c_A": 4.987, "c_over_a": 1.608, "mean_u": 0.545, "least_and_most_buckling_of_a_column_A": [-0.69, 0.71], "volume_per_cation_site_A3": 20.76, "by_element": {"Al": {"coordination": 3.9, "bond_A": 1.875, "bader_charge_e": 2.51}, "Be": {"coordination": 3.0, "bond_A": 1.715, "bader_charge_e": 1.74}, "N": {"coordination": 3.9, "bond_A": 1.862, "bader_charge_e": -2.5}, "O": {"coordination": 3.1, "bond_A": 1.843, "bader_charge_e": -1.76}}}, "gap_eV": {"r²SCAN+rVV10": 4.33, "HSE06": 5.06}}}, "changes": {"from": "AlN, stress-free", "the barrier to uniform reversal by the layered hexagonal structure, in meV per formula unit": {"r²SCAN+rVV10": -5.6, "r²SCAN": -4.4, "PBEsol": -6.7, "LDA": -8.6, "HSE06": -3.5, "methods_agree_on_the_sign": "yes"}, "the barrier on the lowest free path found, in meV per formula unit": {"r²SCAN+rVV10": -12.3, "r²SCAN": -12.1, "PBEsol": -12.2, "LDA": -12.7, "HSE06": -12.3, "methods_agree_on_the_sign": "yes"}, "the polarisation that reverses by the layered hexagonal structure, in μC/cm²": {"r²SCAN+rVV10": -1.2, "r²SCAN": -1.1, "PBEsol": -1.1, "LDA": -1.2, "methods_agree_on_the_sign": "yes"}}, "r²SCAN+rVV10_structure_at_the_top_by_the_layered_hexagonal_structure": {"cell_A": [[9.747, 0.0, 0.0], [0.0, 11.255, 0.0], [0.0, 0.0, 8.366]], "fractional_positions": {"Al": "0.0003 0.9988 0.9749; 0.1663 0.2531 0.9754; 0.9994 0.1669 0.2249; 0.1703 0.4197 0.2333; 0.0016 0.9996 0.4745; 0.1668 0.2532 0.4732; 0.0003 0.1668 0.7241; 0.1711 0.4176 0.7152; 0.0011 0.5000 0.9724; 0.1676 0.7503 0.9738; 0.9988 0.6673 0.2241; 0.1699 0.9187 0.2307; 0.0017 0.5016 0.4763; 0.1686 0.7480 0.4749; 0.9983 0.6681 0.7249; 0.1681 0.9174 0.7188; 0.3321 0.0001 0.9683; 0.5000 0.2539 0.9736; 0.3340 0.1664 0.2187; 0.4997 0.4216 0.2083; 0.4980 0.2589 0.4764; 0.3352 0.1694 0.7300; 0.3333 0.5005 0.9803; 0.5010 0.7487 0.9659; 0.3322 0.6641 0.2299; 0.4944 0.9197 0.2270; 0.4987 0.7489 0.4823; 0.3345 0.6631 0.7186; 0.4980 0.9185 0.7224; 0.6647 0.0006 0.9756; 0.8322 0.2516 0.9736; 0.6647 0.1685 0.2272; 0.8323 0.4191 0.2264; 0.6620 0.0006 0.4738; 0.8330 0.2510 0.4756; 0.6630 0.1704 0.7220; 0.8283 0.4184 0.7226; 0.6658 0.5045 0.9768; 0.8282 0.7487 0.9796; 0.8308 0.9152 0.2258; 0.6603 0.5019 0.4732; 0.8306 0.7501 0.4702; 0.6654 0.6640 0.7169; 0.8315 0.9165 0.7238", "Be": "0.3332 0.9784 0.4843; 0.5071 0.4158 0.7447; 0.3336 0.5020 0.4681; 0.6848 0.6572 0.2364", "N": "0.0002 0.9991 0.2166; 0.1679 0.2524 0.2199; 0.0007 0.1679 0.4641; 0.1776 0.4224 0.4729; 0.9991 0.0001 0.7140; 0.1688 0.2494 0.7096; 0.0010 0.1677 0.9659; 0.1690 0.4180 0.9565; 0.0025 0.4988 0.2158; 0.1689 0.7506 0.2164; 0.9996 0.6678 0.4632; 0.1733 0.9173 0.4692; 0.0000 0.5004 0.7140; 0.1681 0.7475 0.7135; 0.9991 0.6676 0.9668; 0.1663 0.9161 0.9614; 0.3318 0.0035 0.2120; 0.4983 0.2542 0.2219; 0.3345 0.0045 0.7180; 0.4963 0.2613 0.7090; 0.3340 0.1701 0.9671; 0.5006 0.4187 0.9724; 0.3334 0.5011 0.2086; 0.3364 0.6576 0.4678; 0.4922 0.9152 0.4628; 0.4979 0.7510 0.7159; 0.3344 0.6654 0.9616; 0.4993 0.9150 0.9675; 0.6635 0.0012 0.2170; 0.8321 0.2510 0.2146; 0.6628 0.1702 0.4665; 0.8317 0.4182 0.4656; 0.6640 0.0020 0.7136; 0.8331 0.2505 0.7156; 0.6635 0.1685 0.9639; 0.8316 0.4192 0.9645; 0.6658 0.5057 0.2214; 0.8268 0.7463 0.2180; 0.6629 0.6679 0.4690; 0.8314 0.9182 0.4643; 0.6551 0.4950 0.7094; 0.8321 0.7500 0.7129; 0.6640 0.6671 0.9614; 0.8315 0.9170 0.9663", "O": "0.3343 0.1764 0.4617; 0.4897 0.4233 0.4574; 0.4908 0.7531 0.2124; 0.3420 0.4971 0.7185"}}, "run_times": ["one route's r²SCAN+rVV10 relaxations and elastic bands in our DFT code, with starts and steps from PET-MAD (96 atoms): 1,384 s on 8 vCPUs (Intel Xeon).", "a search for paths with PET-MAD, and its r²SCAN+rVV10 saddles in our DFT code, 2 runs (96 atoms): 2,006 to 5,766 s each on 16 vCPUs (Intel Xeon).", "r²SCAN+rVV10 single points in our DFT code, with a search for lower electronic states and Bader charges (96 atoms): 338 s on 8 vCPUs (AMD EPYC).", "the phases, bands and saddle relaxed again in r²SCAN, in our DFT code, with steps from PET-MAD (96 atoms): 478 s on 8 vCPUs (AMD EPYC).", "r²SCAN single points in our DFT code, with a search for lower electronic states (96 atoms): 86 s on 8 vCPUs (AMD EPYC).", "the phases, bands and saddle relaxed again in PBEsol, in our DFT code, with steps from PET-MAD (96 atoms): 1,364 s on 8 vCPUs (Intel Xeon).", "PBEsol single points in our DFT code, with a search for lower electronic states (96 atoms): 123 s on 8 vCPUs (Intel Xeon).", "the phases, bands and saddle relaxed again in LDA, in our DFT code, with steps from PET-MAD (96 atoms): 738 s on 8 vCPUs (Intel Xeon).", "LDA single points in our DFT code, with a search for lower electronic states (96 atoms): 79 s on 8 vCPUs (Intel Xeon).", "HSE06 single points in our DFT code, with a search for lower electronic states (96 atoms): 29 s on one H100.", "r²SCAN+rVV10 single points in our DFT code, with a search for lower electronic states and Berry phases (96 atoms): 115 s on 8 vCPUs (AMD EPYC).", "r²SCAN single points in our DFT code, with a search for lower electronic states and Berry phases (96 atoms): 199 s on 8 vCPUs (Intel Xeon).", "PBEsol single points in our DFT code, with a search for lower electronic states and Berry phases (96 atoms): 227 s on 8 vCPUs (Intel Xeon).", "LDA single points in our DFT code, with a search for lower electronic states and Berry phases (96 atoms): 150 s on 8 vCPUs (AMD EPYC)."]}